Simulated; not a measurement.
{"formula": "Ba2AgTeO6", "space_group": "Fm-3m", "property": "magnetic ground state among collinear orders", "method": {"name": "r²SCAN", "program": "dft", "known_error": "On oxides and halides that come out as metals without a U in our tests, it told rightly whether a magnet has a net moment or is an antiferromagnet in 25 of 44, and gave moments to 32 of 38 that have no magnetic order. Its competing phases and elements may have used any of our builds. Put on one zero, their energies agreed within 0.13 meV per atom in nine of ten, but about one magnetic run in fifty ended in another state."}, "notes": ["The moments are spins alone, and a site's is that within a sphere whose radius is about 0.4 of its atom's shortest bond.", "The values with spin–orbit coupling rest on a further run, with no atom moved and the spins started along c. All the others leave it out.", "Without a U, r²SCAN can turn an insulating oxide or halide with moments into a metal.", "r²SCAN can give a metal moments that are too large, or that the real one lacks, and can choose the wrong order."], "caution": "Some of these results are doubtful; see the notes after them.", "values": {"magnetic_order": "ferromagnetic", "kind_of_order_is_decided_in_this_method": false, "net_moment_μB_per_formula_unit": 0.26, "magnetisation_T": 0.021, "site_moments_μB": {"Ag": 0.12}, "spin_polarisation_at_fermi_level_percent": -11, "with_spin_orbit": {"sizes_of_spin_moments_μB": {"Ag": 0.36}, "net_spin_moment_μB_per_formula_unit": 0.76}, "without_it_on_the_same_k_points": {"sizes_of_spin_moments_μB": {"Ag": 0.36}, "net_spin_moment_μB_per_formula_unit": 0.77}, "list_of_orders": [{"order": "no moments", "energy_meV_per_magnetic_atom": -7.9}, {"order": "spins opposed in half of the Ag–Ag pairs at 5.91 Å (0.3 μB on Ag)", "energy_meV_per_magnetic_atom": -4.0}, {"order": "parallel spins (0.4 μB on Ag)", "energy_meV_per_magnetic_atom": 0}]}, "structure": {"cell": {"a": 8.353}, "sites": [["Ag", "4a", 0, 0, 0], ["Ba", "8c", 0.25, 0.25, 0.25], ["Te", "4b", 0.5, 0.5, 0.5], ["O", "24e", 0.2681, 0, 0]], "relaxed_in": "r²SCAN", "starting_structure": "a calculated one from the Alexandria database"}, "ground_state": {"method": "r²SCAN", "program": "dft", "energy_above_hull_meV_per_atom": 7}, "notes_on_the_results": {"notes": ["By their coarse meshes of k-points, the list's energies can be several meV off.", "The polarisation is averaged over about 0.1 eV, and is negative since it favours the minority spin.", "The crystal lies 7 meV per atom above another structure of this formula, one from our own calculations in space group I4/m.", "The magnetic order is undecided, since the lowest states are too close to rank with confidence. The values are for one of them.", "This is the lowest state found from eight collinear starts. The list's distances and energies, per Ag, are from rougher runs with fewer k-points, on the structure relaxed from parallel spins. With the two compared states relaxed and with the full k-points, the best other state lies 3.8 meV per Ag higher.", "Its states at the Fermi level have no value with spin–orbit coupling, since the ground state and the further runs with it and without it don't all have the same net moment, which may or may not be the coupling's doing."]}}